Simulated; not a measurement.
{"formula": "Ba3Sc2O5Te", "space_group": "P4/mmm", "property": "electric field gradients and quadrupole couplings", "method": {"name": "r²SCAN", "program": "dft", "known_error": "In our tests on 74 crystals, 83 quadrupole couplings of various elements lay typically 10% from the measured ones, and within 25% four times in five, though small ones can be far off."}, "notes": ["The gradients are for atoms at rest. Vzz is the tensor's principal value of largest size. A coupling is the size of eQVzz/h, for the isotope's tabulated quadrupole moment Q (Stone, IAEA, INDC(NDS)-0833, 2021). A site's number counts its element's sites in the structure's order.", "Spin–orbit coupling is left out, which can move the gradients at and beside Te. In our tests it moved some heavy elements' by next to nothing, and Bi's in Bi₂Se₃ by over half.", "The remaining notes are on the crystal's structure and ground state.", "The gap in r²SCAN is typically 20 to 30% too narrow, by our tests.", "With spin–orbit coupling a gap in r²SCAN is usually too narrow, so it needn't be nearer the real one than the gap without."], "caution": "Some of these results are doubtful; see the notes after them.", "values": {"sites": {"Ba1": {"Vzz_1e21_V_per_m2": -0.3, "asymmetry": 0.0, "isotope": "137Ba", "quadrupole_coupling_size_MHz": 1.71, "highest_NQR_line_MHz": 0.857}, "Ba2": {"Vzz_1e21_V_per_m2": -1.0, "asymmetry": 0.0, "isotope": "137Ba", "quadrupole_coupling_size_MHz": 5.69, "highest_NQR_line_MHz": 2.85}, "Sc": {"Vzz_1e21_V_per_m2": 5.53, "asymmetry": 0.0, "Vzz_axis": "along c (towards a neighbouring O)", "isotope": "45Sc", "quadrupole_coupling_size_MHz": 29.4, "highest_NQR_line_MHz": 6.31}, "O1": {"Vzz_1e21_V_per_m2": -0.64, "asymmetry": 0.0, "isotope": "17O", "quadrupole_coupling_size_MHz": 0.397, "highest_NQR_line_MHz": 0.119}, "O2": {"Vzz_1e21_V_per_m2": 1.59, "asymmetry": 0.96, "isotope": "17O", "quadrupole_coupling_size_MHz": 0.984, "highest_NQR_line_MHz": 0.262}, "Te": {"Vzz_1e21_V_per_m2": 17.6, "asymmetry": 0.0}}}, "structure": {"cell": {"a": 4.211, "c": 11.828}, "sites": [["Ba", "1a", 0, 0, 0], ["Ba", "2g", 0, 0, 0.3321], ["Sc", "2h", 0.5, 0.5, 0.1663], ["O", "1c", 0.5, 0.5, 0], ["O", "4i", 0, 0.5, 0.1886], ["Te", "1d", 0.5, 0.5, 0.5]], "relaxed_in": "r²SCAN", "starting_structure": "a calculated one, made by putting other elements into a structure from the Materials Project or the Crystallography Open Database and relaxing it with the learned potential PET-OMat"}, "ground_state": {"method": "r²SCAN", "program": "dft", "energy_above_hull_meV_per_atom": 0, "magnetic_order": "none"}, "notes_on_the_results": {"notes": ["Where the asymmetry is near 1, Vzz's sign and axis say little."]}, "run_times": {"this_property": ["r²SCAN single point with electric field gradients (11 atoms, 196 k-points): 10 s on 4 vCPUs (AMD EPYC)."]}}